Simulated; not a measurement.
{"material": "amorphous Zr₆₄Al₁₇Hf₁₄La₅ oxynitride with 38% N", "nominal_atomic_percent": {"Al": 6.57, "Hf": 5.41, "La": 1.93, "N": 23.32, "O": 38.05, "Zr": 24.73}, "how_its_cells_were_made": "The learned potential PET-MAD-S 1.6 cooled 6 melts of about 100 atoms (starting temperature 3700 to 4500 K) at 81 to 280 K/ps, with its pressure corrected to DFT's, to 45% of their starting temperature, and then to 300 K in a few ps. VASP, in r²SCAN+rVV10 without spin, then relaxed each glass's atoms and volume at 0 K. Springs kept the hot anions from pairing. So fast a quench leaves more disorder than a real glass has, and the composition may really crystallise or unmix.", "cell": "Number 3 of 6. One cell's values scatter about the glass's.", "atoms_in_the_cell": {"Al": 7, "Hf": 5, "La": 2, "N": 23, "O": 37, "Zr": 24}, "structure": {"method": "A learned potential's quench, last relaxed in r²SCAN+rVV10 by our DFT code.", "cubic_cell_side_angstrom": 10.97, "positions_angstrom": {"Al": [[2.19, 0.2, 6.58], [8.56, 2.45, 0.46], [1.87, 7.62, 1.54], [9.52, 7.04, 9.36], [4.11, 1.48, 1.2], [4.25, 3.1, 4.22], [4.77, 9.52, 1.49]], "Hf": [[6.84, 9.12, 8.51], [5.1, 1.54, 7.24], [5.19, 3.87, 10.25], [1.64, 7.96, 6.29], [5.83, 0.7, 3.79]], "La": [[10.27, 5.57, 6.55], [8.11, 2.49, 5.64]], "N": [[5.01, 4.78, 3.9], [6.46, 5.28, 9.47], [10.63, 6.16, 2.43], [1.2, 1.7, 7.22], [3.98, 10.86, 6.69], [6.58, 2.73, 0.5], [1.42, 4.52, 7.57], [2.66, 6.18, 2.41], [1.21, 3.83, 1.73], [6.01, 8.12, 1.68], [4.43, 10.24, 3.24], [10.49, 4.1, 4.58], [7.31, 10.0, 10.35], [5.42, 2.01, 5.21], [4.98, 5.09, 1.06], [8.44, 6.91, 4.24], [9.59, 5.23, 9.58], [0.18, 7.35, 8.26], [3.6, 5.17, 9.58], [5.64, 8.15, 7.15], [8.97, 9.43, 2.69], [5.55, 7.42, 4.42], [2.47, 3.47, 4.67]], "O": [[3.19, 8.77, 1.3], [10.51, 9.67, 10.21], [3.35, 2.81, 0.27], [8.68, 7.51, 10.92], [3.7, 3.06, 7.26], [8.92, 3.79, 1.63], [2.92, 6.93, 7.59], [9.95, 1.18, 4.84], [0.99, 8.77, 2.61], [9.68, 3.19, 7.42], [10.31, 2.68, 10.91], [2.62, 0.72, 1.7], [4.77, 2.27, 2.66], [6.8, 2.79, 7.52], [1.67, 6.12, 5.29], [1.33, 6.56, 0.15], [8.68, 8.27, 8.29], [6.66, 10.05, 4.78], [7.94, 5.2, 6.77], [5.12, 0.14, 0.64], [10.8, 8.08, 5.45], [2.82, 8.82, 4.98], [5.77, 7.85, 9.78], [1.3, 9.77, 7.24], [5.01, 5.36, 6.71], [1.77, 0.48, 4.8], [9.61, 0.22, 7.91], [7.44, 4.17, 4.2], [6.4, 0.11, 8.14], [7.6, 1.53, 3.3], [0.16, 0.9, 2.25], [8.31, 2.18, 9.61], [8.71, 0.73, 0.98], [1.26, 4.21, 10.16], [4.88, 1.99, 9.33], [1.23, 1.47, 9.79], [7.32, 5.71, 1.99]], "Zr": [[2.28, 2.93, 8.7], [3.01, 4.81, 6.29], [6.76, 6.7, 0.27], [6.56, 0.9, 10.12], [1.63, 6.02, 9.04], [10.24, 7.94, 3.53], [4.8, 9.24, 5.63], [7.95, 4.16, 8.54], [4.64, 6.47, 2.74], [6.41, 3.87, 2.25], [0.7, 2.27, 5.31], [9.36, 0.5, 3.0], [1.26, 4.93, 3.52], [10.57, 4.76, 0.44], [10.33, 1.81, 8.74], [10.52, 9.44, 8.27], [9.06, 5.1, 3.28], [6.43, 5.75, 5.28], [1.15, 1.95, 0.85], [8.89, 9.63, 0.44], [2.39, 10.26, 3.21], [4.93, 6.57, 8.39], [2.77, 4.87, 0.69], [7.11, 8.4, 3.5]]}}, "density": {"method": "The volume that VASP's r²SCAN+rVV10 gave after the learned potential's quench.", "known_error": "It was 4% from the measured density (root mean square) in 45 oxide glasses and dense films.", "g_per_cm3": 5.61}, "thermal_conductivity": {"method": "Calculated by the harmonic theory of Allen and Feldman, in r²SCAN+rVV10 without spin, by our plane-wave PAW DFT code. That relaxed the cell's atoms again at its volume, to 0.003 eV/Å, and found its force constants by perturbation theory, at 500 eV and Γ. They were interpolated to 4×4×4 wavevectors, with the long-ranged forces of the Born charges. A mode's diffusivity sums its couplings to the others by the heat flux, and we gave that sum's delta function a Gaussian's standard deviation of 1.2 meV, which is four spacings of the lower half of the modes. The modes have Bose–Einstein statistics, and the structure is frozen at every temperature. Anharmonicity, the long free paths of sound waves, any electrons' heat and a film's interfaces are left out.", "known_error": "It usually reads low, and it failed its check on films. For about 55 bulk oxide glasses at room temperature, it gave a median 0.8 of the measured value, and 0.65 to 1.1 for eight in ten. About a quarter of those were measured as diffusivities, which we multiplied by our own heat capacities. For 19 oxide and nitride films the median was 0.8 too, but that range was 0.5 to 1.6, and it predicted the changes between one laboratory's films no better than assuming none. In–Zn and In–Ga–Zn oxides read 0.45 to 0.75, and no oxide of Hf or Zr could be checked. Other temperatures are nearly unchecked, and the cold values can be much lower still, as Si₃N₄'s was at 100 K.", "at_300_k_w_per_m_k": 0.851, "along_x_y_and_z_at_300_k_w_per_m_k": [0.899, 0.825, 0.83], "by_temperature_w_per_m_k": {"100 K": 0.409, "150 K": 0.574, "200 K": 0.697, "250 K": 0.787, "300 K": 0.851, "400 K": 0.933, "500 K": 0.979, "600 K": 1.01}}, "dielectric_response": {"method": "Perturbation theory in r²SCAN+rVV10 by our DFT code, on a shifted 2×2×2 mesh, with the ions' part from the harmonic modes at Γ. One soft mode can dominate that part in a cell.", "known_error": "These weren't themselves checked against measurements. In 356 oxide cells both constants were a median 2% above those of a method in VASP, whose static constant erred by about 25% against measured oxides. That one was 1.6 to 1.8 times too high for five of nine films with much La or Zr, and only 0.4 to 0.6 of the four highest measured constants, those of Nb₂O₅, SrTa₂O₆, LaLuO₃ and a bismuth borate.", "electronic_dielectric_constant": 5.36, "static_dielectric_constant": 23.0, "mean_born_charges_e": {"Al": 2.9, "Hf": 4.9, "La": 4.13, "N": -3.25, "O": -2.6, "Zr": 4.91}}, "notes_on_the_results": {"remarks": ["1 of the 6 melts showed Bragg peaks at first, and ended amorphous only when cooled again, faster."]}, "run_times": ["r²SCAN+rVV10 relaxation, perturbation theory with a field and Allen–Feldman sums in our DFT code (98 atoms): 680 s on 16 vCPUs (AMD EPYC)."]}